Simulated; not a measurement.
{"formula": "LiSr2ReN4", "space_group": "P2_1/m", "property": "electronic permittivity and Born charges", "method": {"name": "HSE06 perturbation theory, with the ions held, on the structure from r²SCAN", "program": "dft", "known_error": "In our tests of HSE06 on 19 crystals without moments, the electronic permittivity was typically 2% from the measured one, and at worst 35% too low."}, "notes": ["The indices and the reflectance, at normal incidence, hold well below the gap and above the vibrations, and the polarisability is by Clausius and Mossotti's relation. A single permittivity is a mean over directions, and the single index and the reflectance follow from the mean electronic permittivity. The principal indices are listed lowest first, and the birefringence is their spread.", "Tensors have x along a and y in the plane of a and b, and a Born tensor is that of the atom at its site's listed position, with a row for each direction of the field. An element's sites are numbered in the structure's order.", "The structure's stability wasn't tested in HSE06.", "The values leave out spin–orbit coupling.", "The remaining notes are on the crystal's structure and ground state.", "The gap in r²SCAN is typically 20 to 30% too narrow, by our tests."], "values": {"electronic_permittivity": 4.71, "refractive_index": 2.17, "principal_refractive_indices": [2.16, 2.172, 2.182], "birefringence": 0.022, "reflectance_below_the_gap": 0.136, "electronic_polarisability_Å3_per_formula_unit": 15.7, "electronic_permittivity_tensor": [[4.76, 0, 0.01], [0, 4.72, 0], [0.01, 0, 4.67]], "born_charges_e": [{"site": "Li", "mean": 1.34, "tensor": [[1.18, 0, -0.07], [0, 1.36, 0], [-0.11, 0, 1.46]]}, {"site": "Sr1", "mean": 2.62, "tensor": [[2.37, 0, 0.39], [0, 2.44, 0], [0.05, 0, 3.05]]}, {"site": "Sr2", "mean": 2.23, "tensor": [[2.66, 0, -0.39], [0, 2.33, 0], [0, 0, 1.68]]}, {"site": "Re", "mean": 2.99, "tensor": [[3.12, 0, 0.03], [0, 3.0, 0], [0.15, 0, 2.86]]}, {"site": "N1", "mean": -2.23, "tensor": [[-1.73, 0, -0.57], [0, -1.45, 0], [-0.94, 0, -3.51]]}, {"site": "N2", "mean": -2.39, "tensor": [[-3.21, 0, 1.12], [0, -1.34, 0], [1.4, 0, -2.61]]}, {"site": "N3", "mean": -2.28, "tensor": [[-2.2, -0.88, -0.25], [-0.93, -3.17, -0.33], [-0.27, -0.27, -1.46]]}]}, "structure": {"cell": {"a": 6.167, "b": 5.852, "c": 6.888, "beta": 106.51}, "sites": [["Li", "2e", 0.1904, 0.25, 0.3106], ["Sr", "2e", 0.7175, 0.25, 0.4311], ["Sr", "2e", 0.7614, 0.25, 0.9432], ["Re", "2e", 0.2168, 0.25, 0.798], ["N", "2e", 0.3817, 0.25, 0.0625], ["N", "2e", 0.3994, 0.25, 0.6283], ["N", "4f", 0.0302, 0.0054, 0.7482]], "relaxed_in": "r²SCAN", "starting_structure": "a calculated one from the Materials Project"}, "ground_state": {"method": "r²SCAN", "program": "dft", "energy_above_hull_meV_per_atom": 0, "magnetic_order": "none"}, "run_times": {"this_property": ["HSE06 single point (16 atoms, 3×3×3 k-mesh): 12 s on 16 vCPUs (AMD EPYC).", "HSE06 DFPT permittivity and Born charges with their ground state (16 atoms, 3×3×3 k-mesh, further k-points of its own for the field's response): 88 s on 16 vCPUs (AMD EPYC).", "Together these used 27 vCPU-minutes."]}}